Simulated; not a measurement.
{"formula": "GdScO2", "space_group": "R-3m", "property": "electric field gradients and quadrupole couplings", "method": {"name": "r²SCAN", "program": "dft", "known_error": "In our tests on 74 crystals, none a known magnet or with a U, 83 quadrupole couplings lay typically 10% from the measured ones, but small ones can be far off, and in four salts with nearly degenerate d orbitals Fe's Mössbauer splittings were mostly 1.6 to 3 times too large."}, "notes": ["The gradients are for atoms at rest. Vzz is the tensor's principal value of largest size. A coupling is the size of eQVzz/h, for the isotope's tabulated quadrupole moment Q (Stone, IAEA, INDC(NDS)-0833, 2021).", "Spin–orbit coupling is left out, which can move the gradients at and beside Gd. In our tests it moved some heavy elements' by next to nothing, and Bi's in Bi₂Se₃ by over half.", "The gradient at Gd is less sure than the known error says: in our tests on three metals, Gd's was 0.4 to 1.6 times the measured one.", "The gradients are those of the magnetic state, whose order, uneven filling of the orbitals or slight distortion can give a site a gradient or an asymmetry that the structure's symmetry forbids. Where it makes a site's atoms differ, the largest is given. An NQR line leaves out the hyperfine field of that order, which would split it.", "The remaining notes are on the crystal's structure and ground state.", "r²SCAN can choose the wrong magnetic order, or give one to a crystal that really has none."], "caution": "The crystal's structure or ground state is in some doubt; see the notes after the results.", "structure": {"cell": {"a": 3.629, "c": 18.304}, "sites": [["Gd", "3a", 0, 0, 0], ["Sc", "3b", 0, 0, 0.5], ["O", "6c", 0, 0, 0.3902]], "relaxed_in": "r²SCAN", "starting_structure": "a calculated one from the Alexandria database"}, "values": {"sites": {"Gd": {"Vzz_1e21_V_per_m2": 20.7, "asymmetry": 0.0, "isotope": "155Gd", "quadrupole_coupling_size_MHz": 634, "highest_NQR_line_MHz": 317}, "Sc": {"Vzz_1e21_V_per_m2": -14.8, "asymmetry": 0.0, "Vzz_axis": "along c (towards a neighbouring O)", "isotope": "45Sc", "quadrupole_coupling_size_MHz": 78.6, "highest_NQR_line_MHz": 16.8}, "O": {"Vzz_1e21_V_per_m2": -1.65, "asymmetry": 0.0, "isotope": "17O", "quadrupole_coupling_size_MHz": 1.02, "highest_NQR_line_MHz": 0.307}}}, "ground_state": {"method": "r²SCAN", "program": "dft", "energy_above_hull_meV_per_atom": 101, "magnetic_order": "antiferromagnetic"}, "notes_on_the_results": {"notes": ["The remaining notes are on the crystal's structure and ground state.", "In r²SCAN, a gap as narrow as this crystal's is often half the real one, or less."]}, "run_times": {"this_property": ["r²SCAN single point with electric field gradients (8 atoms, 289 k-points, spin-polarised): 31 s on 4 vCPUs (AMD EPYC)."]}}